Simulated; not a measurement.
{"formula": "CoPt", "space_group": "Pmma", "property": "Bader charges", "method": {"name": "r²SCAN, with Bader's analysis of the density", "program": "our DFT code", "known_error": "In our tests on over 100 crystals, our DFT code's and VASP's mean charges of an element differed by 0.01 e in the median, and by about 0.3 e at most, in perchlorates, where our DFT code's match a calculation with all the electrons."}, "notes": ["A Bader charge is not an oxidation state: in a salt it's usually smaller, and in an alloy it also counts how the atoms share the space.", "Our own script averages the atoms' charges, and gives any maximum of the density on a bond between two like atoms of a non-metal or metalloid to those atoms.", "Electrons between the atoms, as in an electride, count as an atom's unless the density has a maximum there.", "The values leave out spin–orbit coupling.", "The remaining notes are on the crystal's structure and ground state.", "r²SCAN puts the magnetic metals Cr, Fe and Co too low in energy beside many of their compounds, so one that has been made can seem unstable, most of all where that element is among its competing phases.", "r²SCAN can give a metal moments that are too large, or that the real one lacks, and can choose the wrong order."], "structure": {"cell": {"a": 4.288, "b": 2.686, "c": 4.639}, "sites": [["Co", "2e", 0.25, 0, 0.1611], ["Pt", "2f", 0.25, 0.5, 0.6788]], "relaxed_in": "r²SCAN", "starting_structure": "a calculated one from the Open Quantum Materials Database"}, "values": {"mean_charges_e": {"Co": 0.58, "Pt": -0.58}, "mean_basin_volumes_Å3": {"Co": 9.9, "Pt": 16.8}}, "ground_state": {"method": "r²SCAN", "program": "our DFT code", "energy_above_hull_meV_per_atom": 4, "magnetic_order": "ferromagnetic"}, "run_times": {"this_property": ["Our DFT code, r²SCAN single point with Bader charges (4 atoms, 3,740 k-points, spin-polarised): 46 s on 16 vCPUs (AMD EPYC)."]}}